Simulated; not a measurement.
{"formula": "Mg3Pt4Cu", "space_group": "P4/mmm", "property": "electric field gradients and quadrupole couplings", "method": {"name": "r²SCAN", "program": "dft", "known_error": "These runs use's own PAW data, which differ from the ground state's."}, "notes": ["The gradients are for atoms at rest. Vzz is the tensor's principal value of largest size. A coupling is the size of eQVzz/h, for the isotope's tabulated quadrupole moment Q (Stone, IAEA, INDC(NDS)-0833, 2021). A site's number counts its element's sites in the structure's order.", "Spin–orbit coupling is left out, which can move the gradients at and beside Pt. In our tests it moved some heavy elements' by next to nothing, and Bi's in Bi₂Se₃ by over half.", "We haven't compared a gradient at Pt with measurement, so the known error doesn't cover it."], "caution": "Some of these results are doubtful; see the notes after them.", "structure": {"cell": {"a": 4.088, "c": 7.125}, "sites": [["Mg", "1a", 0, 0, 0], ["Mg", "1b", 0, 0, 0.5], ["Mg", "1c", 0.5, 0.5, 0], ["Pt", "4i", 0, 0.5, 0.2547], ["Cu", "1d", 0.5, 0.5, 0.5]], "relaxed_in": "r²SCAN", "starting_structure": "a calculated one from the Alexandria database"}, "values": {"sites": {"Mg1": {"Vzz_1e21_V_per_m2": -0.79, "asymmetry": 0.0, "isotope": "25Mg", "quadrupole_coupling_size_MHz": 3.79, "highest_NQR_line_MHz": 1.14}, "Mg2": {"Vzz_1e21_V_per_m2": -0.77, "asymmetry": 0.0, "isotope": "25Mg", "quadrupole_coupling_size_MHz": 3.73, "highest_NQR_line_MHz": 1.12}, "Mg3": {"Vzz_1e21_V_per_m2": -0.83, "asymmetry": 0.0, "isotope": "25Mg", "quadrupole_coupling_size_MHz": 3.98, "highest_NQR_line_MHz": 1.19}, "Pt": {"Vzz_1e21_V_per_m2": 19.6, "asymmetry": 0.4, "Vzz_axis": "along c"}, "Cu": {"Vzz_1e21_V_per_m2": -1.83, "asymmetry": 0.0, "isotope": "63Cu", "quadrupole_coupling_size_MHz": 9.75, "highest_NQR_line_MHz": 4.87}}}, "ground_state": {"method": "r²SCAN", "program": "dft", "energy_above_hull_meV_per_atom": 10, "magnetic_order": "none"}, "notes_on_the_results": {"notes": ["By Löwdin's projections in the DFT code, Pt's d orbitals hold 9.36 electrons, and dxy + dx²−y² − (dxz + dyz)/2 − dz² is −0.09, with z along the axis of Vzz. These counts move charge from anions to cations, so they compare only between sites with like neighbours, and to about 0.03 electron. A positive imbalance makes Vzz more positive, but uneven p orbitals, which aren't counted, often outweigh it.", "The gradient at Pt is what is left of large parts that cancel.", "At Mg1, Mg2, Mg3 and Cu, a coarser mesh of k-points may change the gradient by up to a quarter, or by 0.04 × 10²¹ V/m² where it is small.", "The remaining notes are on the crystal's structure and ground state.", "The crystal's relaxation began in space group Pmma with 16 atoms in the primitive cell, and ended within 0.03 Å of the higher symmetry of space group P4/mmm."]}, "run_times": {"this_property": ["r²SCAN single point with electric field gradients (8 atoms, 3,136 k-points): 76 s on 4 vCPUs (Intel Xeon).", "r²SCAN single point with electric field gradients on a coarser k-mesh as a check (8 atoms, 1,452 k-points): 24 s on 4 vCPUs (Intel Xeon).", "r²SCAN single point (8 atoms, 720 k-points): 34 s on 4 vCPUs (Intel Xeon).", "Together these used 8.9 vCPU-minutes."]}}